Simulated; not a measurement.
{"title": "Later ligand exchange, on amorphous SiO₂ with 4.1 OH per nm²: first Ga(NMe₂)₃ monomer binds at O–H and loses NMe₂ as HNMe₂; and in this step the grafted group loses NMe₂ as HNMe₂ to another O–H", "sort": "later ligand exchange", "process": "Steps of this sort occur in a precursor's half-cycle of atomic layer deposition. These molecules and this surface are one of many combinations that were calculated for comparison, and need not be a working process.", "equation": "O–H* + O–Ga(NMe₂)₂* → (O)₂Ga(NMe₂)* + HNMe₂", "notation": "A star marks what is bound to the surface. The atoms before a grafted atom count the surface's hydrogens that its ligands have taken, and it may be bonded to more. NMe₂ is dimethylamido.", "surface": "amorphous SiO₂ with 4.1 OH per nm², carrying the product of O–H* + Ga(NMe₂)₃ → O–Ga(NMe₂)₂* + HNMe₂. Its Ga atom is bonded to one O and one OH of the face's own", "molecules": ["Ga(NMe₂)₃, tris(dimethylamido)gallium", "HNMe₂, dimethylamine"], "series": [{"series": "on several surfaces: first Ga(NMe₂)₃ monomer binds at X–H and loses NMe₂ as HNMe₂; and in this step the grafted group loses NMe₂ as HNMe₂ to another X–H", "what_changes": "the surface", "here": "amorphous SiO₂ with 4.1 OH per nm²"}, {"series": "on amorphous SiO₂ with 4.1 OH per nm²: first M(NMe₂)₃ binds at O–H and loses NMe₂ as HNMe₂; and in this step the grafted group loses NMe₂ as HNMe₂ to another O–H", "what_changes": "the central atom M", "here": "Ga"}, {"series": "on amorphous SiO₂ with 4.1 OH per nm²: first GaL₃ binds at O–H and loses L as HL; and in this step the grafted group loses L as HL to another O–H", "what_changes": "the ligand L", "here": "NMe₂"}], "method": {"slab": "The slab was cut from a glass that the learned potential PET-MAD-S 1.6 quenched from the melt, and that r²SCAN+rVV10 relaxed to zero stress. Its lower part is held, and the cut bonds there are capped with H or OH. That potential chose which silanols to condense, and annealed the top, and r²SCAN+rVV10 then chose among several forms. This is one patch of 1.5 nm² of one glass, whose sites differ from each other and from other patches'. It has strained small rings, and hollows about 5 Å deep. The first exchange was kept to silanols with another Si's within 3.2 Å, so that a second is in reach. For this record DFT relaxed all but the 34 held atoms of the slab's 119 (GaSi₂₉C₄H₂₃N₂O₆₀), in a periodic cell of 12.05 by 12.04 Å at 91° (1.45 nm²) that is 27.5 Å high. Any DFT that went into making the slab beforehand, as for its lattice constants, was done in our DFT code, another plane-wave PAW code.", "dft": "Plane-wave PAW DFT in VASP 6.6.1, with a cutoff of 500 eV, the Γ point alone, Gaussian smearing of 0.01 eV and a dipole correction. Each gas is one molecule in a box, at the same cutoff. The PAW datasets are VASP's C_GW_new, Ga_d, H_GW, N_GW_new, O_GW_new and Si, whose projectors are applied in real space on slabs. Structures were converged on r²SCAN+rVV10's own forces, to 0.03 eV/Å unless a doubt says otherwise, by our optimiser, in which a learned potential only chooses the next point. Each energy is then a single point from a fresh start, with its total moment held at a whole number. Where a closed shell on a slab had orbitals that polarise easily, or a narrow gap, a start with opposed moments was tried too, and a triplet if that won, if the gap was narrow or, in r²SCAN+rVV10, if one atom had filled and empty levels close together. A molecule with a small gap was tried at other total moments. Other methods began from r²SCAN+rVV10's moments, and on a slab kept an open shell's total. The lowest state is given, and that search can miss a lower one. The values in HSE06-D3(BJ), rev-vdW-DF2 and RPBE are such single points on r²SCAN+rVV10's structures, and not those methods' own minima or saddles. RPBE has no dispersion term, so can put a state that dispersion binds, as it does a large adsorbed molecule, far too high. Short launches in RPBE start each run, seed its spins, and print the charges of r²SCAN+rVV10's orbitals, which they then hold still. Their energies and forces, of which VASP can warn, aren't used.", "search": "Paths were searched with the potential PET-MAD (PET-MAD-S 1.6, learned from r²SCAN without spin), with D3(BJ) added. From 10 choices of reacting atoms it relaxed 224 poses with the bonds half made, tried to climb from 32 of them to saddles, and drove the bonds from 20 other starts, and found 45 paths, repeats included. The choices were of these sorts: at an OH bonded to one Ga and one Si, with that group's own hydrogen; at an OH bonded to one Si, with that group's own hydrogen; at an OH bonded to one Ga and one Si, with the proton of a neighbour, an OH bonded to one Si. A second learned potential made 183 further searches for saddles. The path that is given began as the second potential's proposal. 5 of the lowest paths were then tried in DFT. The record gives one that runs downhill from the gas if there is one, and otherwise the lowest, preferring those without side reactions. Each saddle has a negative curvature in DFT, and was followed down on both sides. A lower path, or another reaction altogether, may exist.", "clusters": "A value “on a cluster” is the slab's in HSE06-D3(BJ), plus the named method's less HSE06-D3(BJ)'s on C2H15GaN2O4Si2, which is cut from each structure around the reacting atoms, with H on its 7 cut bonds. A gas is its own cluster. Those runs are PySCF's, all-electron and scalar-relativistic (X2C), with density fitting and no counterpoise correction. The functionals are in x2c-TZVPPall with added diffuse functions, and the VV10 and rVV10 terms are evaluated on densities that were converged without them. Whatever the cluster leaves out, such as most of a molecule's binding by dispersion, stays the hybrid's. As a test of the cut, the change from r²SCAN+rVV10 to HSE06-D3(BJ) in the reaction energy differs by 0.03 eV between cluster and slab, or 1% of that value. In six other cases, ωB97M-V's values on a cluster lay a mean 0.07 eV (6%) from its values on the whole slab in our DFT code, mostly binding more, and 0.19 eV (25%) for one adsorption.", "zero_point_terms": "They are harmonic, from the vibrations of 17 atoms at and around the reacting bonds, with all the others held. Each is for r²SCAN+rVV10's own states, and needn't suit a method whose value is between others. DFT's are from central differences of 0.03 Å, which soften the turning of an X–H, so that a free H₂'s or HF's reads up to about 200i cm⁻¹. "}, "known_errors": ["This sort of step missed our check against measurements. Against 4 measured apparent activation energies, of silanes with silica's OH and of water with Al–CH₃, with zero-point terms added, r²SCAN+rVV10 was off by 0.27 eV on average (31% of their mean size), and too low in 2. On the same structures the error was 0.26 eV (30%) in HSE06-D3(BJ), 0.28 eV (33%) in rev-vdW-DF2, 0.48 eV (56%) in RPBE. Of 5 differences over 0.3 eV between those cases, r²SCAN+rVV10 had the right sign in 3, and was off by 0.45 eV (55%) on average. One reference was measured in supercritical CO₂, and one is our slope through two measured rates. No barrier of a metal precursor, or on a nitride, was checked. As a rough test of energies, one molecule's ligand exchanges in r²SCAN+rVV10 released this share of a whole cycle's measured heat, which includes the film's condensation: 72% for Al₂O₃. These checks, and any counts of repeated searches, are from calculations in our DFT code, another code. On our DFT code's structures for 81 cases, VASP's barriers and energies differed from that code's by a mean 0.016 eV in r²SCAN+rVV10 (1.4% of their mean size), by 0.009 eV or less in HSE06-D3(BJ) and RPBE (under 1%), and by 0.031 eV in rev-vdW-DF2 (3%). In the 38 quickest of 64 cases that were repeated whole, r²SCAN+rVV10's values differed by a median 0.013 eV (1%). But three of those searches ended with another path or site, and had values up to fourfold, or 1.5 eV, apart.", "In 97 random steps of this kind, searched with one potential, a second search with twice the tries found a path more than 0.1 eV lower, or one with no barrier, in 16, where barriers averaged 0.9 eV. Three slower ones hadn't ended, and neither search can find a mechanism that wasn't among its routes.", "In our DFT code, a finer k-mesh moved barriers and reaction energies by under 0.01 eV on average (under 1%), and by 0.17 eV at most.", "Energies are electronic ones, extrapolated to no smearing, with no zero-point, thermal or entropy terms and no spin–orbit coupling. They hold for this slab and coverage, and the slab's size wasn't varied for this case."], "doubts": ["Some of these results are doubtful; see the notes after them."], "reacting_bonds": {"site_and_mechanism": "at an OH bonded to one Ga and one Si, with the proton of a neighbour, an OH bonded to one Si", "bonds_to_form": ["H95–N112"], "bonds_to_break": ["O94–H95"], "pairs_that_the_search_drew_together": ["H98–O94"], "bonds_free_to_break_or_stay": ["Ga101–N112", "O96–H98"]}, "outcome": "One saddle was found on the path. The path's largest rise is from the path's end to the products apart.", "values": [{"quantity": "barrier", "definition": "The energy of the saddle less that of the path's start. In RPBE, another of the path's saddles or minima gives a larger value, which is the one given.", "eV": {"r²SCAN+rVV10": 0.01, "HSE06-D3(BJ)": 0.02, "rev-vdW-DF2": 0.0, "RPBE": 0.04, "ωB97M-V on a cluster": 0.05}, "agreement": "The slab's 3 methods with dispersion span 0.02 eV.", "zero_point_term_to_add_eV": {"r²SCAN+rVV10": -0.05}}, {"quantity": "reverse barrier", "definition": "The energy of the saddle less that of the path's end.", "eV": {"r²SCAN+rVV10": 0.09, "HSE06-D3(BJ)": 0.1, "rev-vdW-DF2": 0.1, "RPBE": 0.1, "ωB97M-V on a cluster": 0.14}, "agreement": "The slab's 3 methods with dispersion span 0.01 eV.", "zero_point_term_to_add_eV": {"r²SCAN+rVV10": -0.12}}, {"quantity": "largest rise", "definition": "Each method's own largest rise from one state to a later one, between the reactants and the products, among the states that it calculated. In r²SCAN+rVV10 it's from the path's end to the products apart.", "eV": {"r²SCAN+rVV10": 2.44, "HSE06-D3(BJ)": 2.41, "rev-vdW-DF2": 2.24, "RPBE": 1.56, "ωB97M-V on a cluster": 2.38}, "agreement": "The slab's 3 methods with dispersion span 0.20 eV, or 8% of r²SCAN+rVV10's value.", "zero_point_term_to_add_eV": {"r²SCAN+rVV10": -0.08}}, {"quantity": "reaction energy", "definition": "The energy of the products apart less that of the surface before the step. It's negative where the step releases energy. The surface after was relaxed from this path's end, and may not be in its lowest form.", "eV": {"r²SCAN+rVV10": 2.29, "HSE06-D3(BJ)": 2.29, "rev-vdW-DF2": 2.08, "RPBE": 1.5, "ωB97M-V on a cluster": 2.29}, "agreement": "The slab's 3 methods with dispersion agree on the sign, and span 0.21 eV, or 9% of r²SCAN+rVV10's value. RPBE, without dispersion, has the same sign as r²SCAN+rVV10.", "zero_point_term_to_add_eV": {"r²SCAN+rVV10": -0.03}}, {"quantity": "reaction energy to the lowest product found", "definition": "The same equation's energy, to the lowest product of a separate search over sites and conformers, which a learned potential proposed and DFT relaxed. No path to that product was calculated. This case's series take this value. Its route or site, before it relaxed: at an OH bonded to one Ga and one Si, with that group's own hydrogen. In it O96 is bonded to Si72 and Ga101; Ga101 is bonded to N112, O96 and O97.", "eV": {"r²SCAN+rVV10": 0.56, "HSE06-D3(BJ)": 0.42, "rev-vdW-DF2": 0.46, "RPBE": -0.11}, "agreement": "The slab's 3 methods with dispersion agree on the sign, and span 0.14 eV, or 25% of r²SCAN+rVV10's value. RPBE, without dispersion, has the opposite sign to r²SCAN+rVV10."}, {"quantity": "reaction energy before anything leaves", "definition": "The energy of the path's end less that of the surface before the step.", "eV": {"r²SCAN+rVV10": -0.15, "HSE06-D3(BJ)": -0.12, "rev-vdW-DF2": -0.17, "RPBE": -0.06, "ωB97M-V on a cluster": -0.09}, "agreement": "The slab's 3 methods with dispersion agree on the sign, and span 0.05 eV, or 33% of r²SCAN+rVV10's value. RPBE, without dispersion, has the same sign as r²SCAN+rVV10.", "zero_point_term_to_add_eV": {"r²SCAN+rVV10": 0.05}}, {"quantity": "desorption energy of what leaves", "definition": "The energy of the products apart less that of the path's end. It includes the surface's relaxation afterwards, and no barrier to it was searched for.", "eV": {"r²SCAN+rVV10": 2.44, "HSE06-D3(BJ)": 2.41, "rev-vdW-DF2": 2.24, "RPBE": 1.56, "ωB97M-V on a cluster": 2.38}, "agreement": "The slab's 3 methods with dispersion agree on the sign, and span 0.20 eV, or 8% of r²SCAN+rVV10's value. RPBE, without dispersion, has the same sign as r²SCAN+rVV10.", "zero_point_term_to_add_eV": {"r²SCAN+rVV10": -0.08}}], "notes": ["No rate is given, since the barrier or the vibrations that were calculated don't support one.", "HSE06-D3(BJ)'s exact exchange is on VASP's coarser grid (PRECFOCK = Fast). "], "states": {"about": "All of these are r²SCAN+rVV10's, unless a key names another method. An atom's number is its place in the cell, and a bonded neighbour is any atom within about 1.3 times the sum of the covalent radii, which at a saddle can be a mere contact. Energies count from the surface before the step, with any arriving gas far away. An imaginary wavenumber is from DFT's curvature along a direction that the optimiser's model gave, so its size is roughly a lower limit. Stiff vibrations are the harmonic ones above 1300 cm⁻¹, of the atoms around the reacting bonds alone. A slab's gap and edges are those of the whole thin slab at its k-points, surface states and underside included, so they aren't the material's own. Where a molecule has no bound empty level, its LUMO is a state of its box. The dipole is the whole cell's, and is positive where its positive end is on top. Bader's charges are from VASP's smooth valence density, in basins that critic2 found, and in tests lay up to 0.23 e from those of our DFT code (about 6% of Si's, and 10% of H's). ", "in_order": [{"state": "the surface before the step", "is": "a minimum", "energy_eV": 0.0, "lengths_Å": {"H95–N112": 4.57, "O94–H95": 0.97, "H98–O94": 3.27, "Ga101–N112": 1.82, "O96–H98": 0.98}, "bonded_neighbours_Å": {"O94": "H95 0.97, Si72 1.60", "H95": "O94 0.97", "O96": "H98 0.98, Si72 1.65, Ga101 2.04", "H98": "O96 0.98", "Ga101": "N112 1.82, N103 1.89, O97 1.83, O96 2.04", "N112": "C113 1.45, C111 1.45, Ga101 1.82"}, "bader_charges_e": {"O94": -1.51, "H95": 0.71, "O96": -1.48, "H98": 0.7, "Ga101": 1.78, "N112": -1.3}, "gap_eV": {"r²SCAN+rVV10": 3.21, "HSE06-D3(BJ)": 4.11}, "band_edges_from_the_vacuum_eV": {"r²SCAN+rVV10": {"highest_filled": -4.95, "lowest_empty": -1.74}, "HSE06-D3(BJ)": {"highest_filled": -5.63, "lowest_empty": -1.53}}, "dipole_e_Å": -0.33}, {"state": "the path's start", "is": "a minimum", "energy_eV": -0.07, "lengths_Å": {"H95–N112": 1.59, "O94–H95": 1.05, "H98–O94": 3.28, "Ga101–N112": 1.9, "O96–H98": 0.99}, "bonded_neighbours_Å": {"O94": "H95 1.05, Si72 1.60", "H95": "O94 1.05", "O96": "H98 0.99, Si72 1.66, Ga101 1.99", "H98": "O96 0.99", "Ga101": "O97 1.81, O96 1.99, N103 1.87, N112 1.90", "N112": "C113 1.46, C111 1.47, Ga101 1.90"}, "bader_charges_e": {"O94": -1.51, "H95": 0.64, "O96": -1.48, "H98": 0.7, "Ga101": 1.77, "N112": -1.25}, "gap_eV": {"r²SCAN+rVV10": 4.45, "HSE06-D3(BJ)": 5.32}, "dipole_e_Å": 0.09}, {"state": "the saddle", "is": "a saddle", "energy_eV": -0.06, "lengths_Å": {"H95–N112": 1.39, "O94–H95": 1.14, "H98–O94": 3.28, "Ga101–N112": 1.92, "O96–H98": 0.99}, "angles_deg": {"O94–H95–N112": 169, "Ga101–N112–H95": 100}, "imaginary_wavenumber_per_cm": 302, "bonded_neighbours_Å": {"O94": "H95 1.14, Si72 1.59", "H95": "O94 1.14", "O96": "H98 0.99, Si72 1.68, Ga101 1.97", "H98": "O96 0.99", "Ga101": "O97 1.81, O96 1.97, N103 1.87, N112 1.92", "N112": "C113 1.47, C111 1.47, Ga101 1.92"}, "bader_charges_e": {"O94": -1.5, "H95": 0.6, "O96": -1.48, "H98": 0.7, "Ga101": 1.77, "N112": -1.24}, "gap_eV": {"r²SCAN+rVV10": 4.55, "HSE06-D3(BJ)": 5.42}, "dipole_e_Å": 0.16}, {"state": "the path's end", "is": "a minimum", "energy_eV": -0.15, "lengths_Å": {"H95–N112": 1.09, "O94–H95": 1.54, "H98–O94": 3.31, "Ga101–N112": 1.98, "O96–H98": 0.99}, "bonded_neighbours_Å": {"O94": "Si72 1.56", "H95": "N112 1.09", "O96": "H98 0.99, Si72 1.71, Ga101 1.92", "H98": "O96 0.99", "Ga101": "O97 1.80, O96 1.92, N103 1.85, N112 1.98", "N112": "H95 1.09, C113 1.47, C111 1.48, Ga101 1.98"}, "bader_charges_e": {"O94": -1.53, "H95": 0.56, "O96": -1.47, "H98": 0.69, "Ga101": 1.79, "N112": -1.26}, "gap_eV": {"r²SCAN+rVV10": 4.68, "HSE06-D3(BJ)": 5.5}, "dipole_e_Å": 0.41}, {"state": "the surface after the step", "is": "a minimum", "lengths_Å": {"H98–O94": 3.34, "O96–H98": 0.97}, "stiff_vibrations_per_cm": [3741], "bonded_neighbours_Å": {"O94": "Si72 1.53", "O96": "H98 0.97, Si72 1.76, Ga101 1.92", "H98": "O96 0.97", "Ga101": "O97 1.78, O96 1.92, O70 2.32, N103 1.81"}, "bader_charges_e": {"O94": -1.53, "O96": -1.4, "H98": 0.69, "Ga101": 1.8}, "gap_eV": {"r²SCAN+rVV10": 3.95, "HSE06-D3(BJ)": 5.03}, "band_edges_from_the_vacuum_eV": {"r²SCAN+rVV10": {"highest_filled": -6.31, "lowest_empty": -2.35}, "HSE06-D3(BJ)": {"highest_filled": -7.0, "lowest_empty": -1.97}}, "dipole_e_Å": 0.26, "other_bonds_since_the_reactants": "O70–Ga101 formed"}, {"state": "the leaving gas", "is": "a molecule of C₂H₇N", "lengths_Å": {"H95–N112": 1.01}, "bonded_neighbours_Å": {"H95": "N112 1.01", "N112": "H95 1.01, C113 1.45, C111 1.45"}, "bader_charges_e": {"H95": 0.39, "N112": -1.14}, "homo_lumo_gap_eV": {"r²SCAN+rVV10": 5.13, "HSE06-D3(BJ)": 5.61}}]}, "structures": {"about": "Positions in Å of the reacting groups and the atoms that hold them, with the vacuum along +z. The slab is periodic in its plane, so two bonded atoms may be printed a cell apart. The minima and saddles are r²SCAN+rVV10's.", "the path's start": "Si72 8.28 6.33 14.60; O94 7.19 7.15 15.44; H95 6.79 6.55 16.21; O96 8.32 4.74 15.09; O97 7.36 2.53 16.32; H98 7.95 4.12 14.41; Ga101 7.82 4.17 16.93; N103 9.49 4.38 17.74; C111 5.14 4.89 16.47; N112 6.35 5.36 17.17; C113 6.03 5.80 18.52; H114 5.38 4.59 15.45; H115 4.41 5.71 16.42; H116 4.67 4.04 16.97; H117 6.93 6.14 19.04; H118 5.56 5.01 19.12; H119 5.33 6.64 18.48", "the saddle": "Si72 8.27 6.35 14.60; O94 7.19 7.11 15.48; H95 6.74 6.41 16.26; O96 8.35 4.74 15.07; O97 7.35 2.52 16.32; H98 7.98 4.13 14.39; Ga101 7.81 4.18 16.88; N103 9.44 4.42 17.76; C111 5.12 4.85 16.38; N112 6.32 5.37 17.07; C113 5.98 5.84 18.41; H114 5.38 4.55 15.36; H115 4.37 5.64 16.32; H116 4.69 3.99 16.89; H117 6.86 6.25 18.91; H118 5.57 5.04 19.04; H119 5.23 6.63 18.35", "the path's end": "Si72 8.24 6.44 14.62; O94 7.17 7.22 15.46; H95 6.55 6.22 16.47; O96 8.31 4.79 15.08; O97 7.30 2.53 16.31; H98 7.97 4.19 14.38; Ga101 7.80 4.18 16.83; N103 9.35 4.49 17.80; C111 5.07 4.81 16.24; N112 6.21 5.34 17.01; C113 5.82 5.73 18.38; H114 5.39 4.61 15.21; H115 4.26 5.54 16.22; H116 4.72 3.87 16.68; H117 6.66 6.20 18.89; H118 5.50 4.85 18.95; H119 4.99 6.44 18.34"}, "notes_on_the_results": {"doubts": ["The prepared surface is metastable. In r²SCAN+rVV10 the step before also gave a product 0.18 eV lower, in which a further proton or ligand had moved.", "This path's product lies 1.7 eV above the lowest that was found in r²SCAN+rVV10, so the rise to it is this path's alone, and the step's may be far lower."]}, "run_times": ["search for the lowest product with the learned potential PET-MAD and D3(BJ), 2 runs (119 to 129 atoms): 472 to 947 s each on 16 vCPUs (AMD EPYC, Intel Xeon).", "first guesses at the step's saddles with the learned potential PET-MAD and D3(BJ), 2 runs (119 to 129 atoms): 592 to 936 s each on 16 vCPUs (AMD EPYC).", "relaxations with a learned potential, and not DFT, 2 runs (109 to 119 atoms): 27 to 63 s each on one shared H100.", "checks of the proposed structures with the learned potential PET-MAD and D3(BJ), 3 runs (119 to 129 atoms): 70 to 218 s each on 8 vCPUs (AMD EPYC, Intel Xeon).", "search for the step's paths with the learned potential PET-MAD and D3(BJ) (119 atoms): 6,287 s on 16 vCPUs (AMD EPYC).", "searches for saddles and their ends with a learned potential, and not DFT, 3 runs (119 atoms): 37 to 252 s each on one shared H100.", "single points of a molecule or a capped cluster in HSE06-D3(BJ), ωB97M-V, r²SCAN+rVV10, in a triple-zeta basis, in PySCF, 4 runs (26 atoms): 168 to 188 s each on 16 vCPUs (AMD EPYC, Intel Xeon).", "single points of a molecule or a capped cluster in HSE06-D3(BJ), ωB97M-V, r²SCAN+rVV10, in a triple-zeta basis, in PySCF, 2 runs (10 to 16 atoms): 35 to 136 s each on 8 vCPUs (AMD EPYC, Intel Xeon)."]}